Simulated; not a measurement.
{"formula": "Sc2AuAl3", "space_group": "R-3m", "property": "Bader charges", "method": {"name": "r²SCAN, with Bader's analysis of the density", "program": "our DFT code", "known_error": "In our tests on over 100 crystals, our DFT code's and VASP's mean charges of an element differed by 0.01 e in the median, and by about 0.3 e at most, in perchlorates, where our DFT code's match a calculation with all the electrons."}, "notes": ["A Bader charge is not an oxidation state: in a salt it's usually smaller, and in an alloy it also counts how the atoms share the space.", "Our own script averages the atoms' charges, and gives any maximum of the density on a bond between two like atoms of a non-metal or metalloid to those atoms.", "Electrons between the atoms, as in an electride, count as an atom's unless the density has a maximum there.", "The values leave out spin–orbit coupling."], "caution": "The crystal's structure or ground state is in some doubt; see the notes after the results.", "values": {"mean_charges_e": {"Sc": 1.43, "Au": -3.01, "Al": 0.05}, "mean_basin_volumes_Å3": {"Sc": 12.5, "Au": 32.0, "Al": 16.8}}, "structure": {"cell": {"a": 5.366, "c": 12.899}, "sites": [["Sc", "6c", 0, 0, 0.3758], ["Au", "3a", 0, 0, 0], ["Al", "9d", 0.5, 0, 0.5]], "relaxed_in": "r²SCAN", "starting_structure": "a calculated one from the Alexandria database"}, "ground_state": {"method": "r²SCAN", "program": "our DFT code", "energy_above_hull_meV_per_atom": 19, "magnetic_order": "ferromagnetic", "kind_of_order_is_decided_in_this_method": false}, "notes_on_the_results": {"notes": ["The remaining notes are on the crystal's structure and ground state.", "The magnetic order is undecided, since the lowest states are too close to rank with confidence. DFT often gives a metal weak moments that the real one lacks, so this one's may not be real."]}, "run_times": {"this_property": ["Our DFT code, r²SCAN single point with Bader charges (12 atoms, 512 k-points, spin-polarised): 38 s on 16 vCPUs (AMD EPYC)."]}}